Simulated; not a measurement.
{"formula": "CsCaNpBr6", "space_group": "P-31c", "property": "magnetic ordering temperature, exchange couplings and magnons", "method": {"name": "r²SCAN+U (U = 1 eV on Np) fit to collinear orders' energies, with a classical Monte Carlo", "program": "The DFT code and UppASD 6.0.2", "known_error": "Our tests had too few crystals with such spins to give its error."}, "notes": ["These values belong to the calculated collinear order, which may well not be the real one, and another order would have others.", "The couplings are from the energies of collinear orders, with the relaxed crystal held. 9 runs were made, in cells of up to 36 atoms. The k-meshes have 9 to 18 points.", "The remaining notes are on the crystal's structure and ground state.", "The ground state's moments on neptunium are the spins alone, without the orbital moments that spin–orbit coupling brings. The real moments on neptunium, and their order, may be quite different, or they may vanish.", "With spin–orbit coupling a gap in r²SCAN+U is usually too narrow, so it needn't be nearer the real one than the gap without.", "r²SCAN+U can choose the wrong magnetic order, or give one to a crystal that really has none."], "caution": "The crystal's structure or ground state is in some doubt; see the notes after the results.", "structure": {"cell": {"a": 7.605, "c": 15.768}, "sites": [["Cs", "2b", 0, 0, 0], ["Ca", "2c", "1/3", "2/3", 0.25], ["Np", "2d", "2/3", "1/3", 0.25], ["Br", "12i", -0.002, 0.3724, 0.6456]], "relaxed_in": "r²SCAN+U (U = 1 eV on Np)", "starting_structure": "a calculated one from the Alexandria database"}, "values": {"curie_temperature_K": null}, "ground_state": {"method": "r²SCAN+U", "program": "dft", "energy_above_hull_meV_per_atom": 25, "magnetic_order": "ferromagnetic", "kind_of_order_is_decided_in_this_method": false}, "notes_on_the_results": {"notes": ["Because of the f moments of Np, none of the figures below is given as a value.", "They are fitted to E = −Σ J e·e over pairs of unit vectors, so a positive J favours parallel spins. There are 2 couplings, out to 9.0 Å, which take in those of longer bonds. Of the couplings, 1 is too small to tell from none, and taken as none. The fit misses the energies by 0.00 meV per spin, where those energies span 0.02 meV per spin. The spins are Np 4.0 μB, by the orders' net moments. Spin–orbit coupling is left out, and the functional describes the f moments of Np badly, so what follows may be far from the truth.", "No coupling reaches 0.01 meV, so its spins are as good as free, and there are no values.", "The remaining notes are on the crystal's structure and ground state.", "The magnetic order is undecided, since the lowest states are too close to rank with confidence. The spins lie 7.6 Å or more apart and hardly couple, so they would be paramagnetic at all but the lowest temperatures."]}, "run_times": {"this_property": ["r²SCAN+U single point, 2 runs (18 atoms, 18 k-points, spin-polarised): 2.0 to 2.7 min each on 4 vCPUs (Intel Xeon).", "r²SCAN+U single point, 7 runs (36 atoms, spin-polarised): from 39 s (9 k-points) to 79 s (12 k-points) on 16 vCPUs (Intel Xeon), summing to 6.5 min.", "Together these used 2.0 vCPU-hours."]}}